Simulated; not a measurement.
{"step": "RhCl(CO)2* → RhCl(CO)* + CO*", "covered_by": "I*, 12 in the cell, or 7.6 a nm²", "face": "MnP-type RhSi(011)", "about": "Part of a network of reactions for the thermal atomic layer deposition of RhSi on itself. The slab was cut from the crystal at rev-vdW-DF2's lattice (a = 5.570, b = 3.107, c = 6.393 Å), and is 7.0 Å thick, with its lowest 50% of atoms held and Si outermost. In rev-vdW-DF2 it had the lowest surface energy of 38 endings of 9 low-index faces that aren't polar, each in its smallest cell, at chemical potentials midway between those of the film's equilibria with its two neighbouring solids. In rev-vdW-DF2's tests of this slab with Cl, CO and an adatom, a finer k-mesh than the energies' moved an energy of adsorption by up to 0.02 eV (1.2%), and more held layers by 0.05 eV (3.8%), where the percentages are of those energies' mean size. The film is taken to be this form of the crystal, though it may grow in another, or be amorphous.", "method": "Plane-wave PAW DFT in our DFT code. rev-vdW-DF2 made the structures and vibrations, from starts that learned potentials proposed, and r²SCAN+rVV10, optB88-vdW and RPBE are single points on those structures. optB88-vdW is close kin to rev-vdW-DF2, so their agreement shows little. RPBE has no dispersion, so it binds large fragments too weakly, to the slab and to each other. A star marks what is adsorbed. Energies are electronic, with no zero-point energy unless they say so. PET-MAD ran with D3 dispersion. The slab is Rh48Si48, with its lowest 48 atoms held, in a cell of 1.58 nm² by 25 Å, with a dipole correction. Its k-mesh is 2×2 shifted for structures and 2×2 shifted for energies, which are extrapolated from a Gaussian smearing of 0.2 eV. Each energy had a search for lower electronic states. rev-vdW-DF2's also tested for a magnet, and the other methods have spin only where it found one. In a bond or a structure the slab's atoms are marked (s) and the layer's (l), and z is from the slab's highest atom under the layer alone. Atoms count as bonded within 1.22 times the sum of their covalent radii plus 0.1 Å, and hollows of different stacking aren't told apart. Wavenumbers are with the slab held still, so by the reduced mass the stretch of a bond to one of its atoms is too low, by up to about half where that atom is much the lighter. The layer is held still too, so the stretch of a heavy atom's bond to one of its light atoms can be several times too low. The layer's copies are spectators, and whatever the equation names is added to them. Every structure has that same count, which stay whole on the slab but are arranged anew, and its energy is taken against the layer alone, as its own search arranged it, which needn't be the lowest way. What is added can squeeze the spectators into the rest of a small cell, which can cost more than on a wide face at this coverage. Only a metal atom that is added, bare or in a complex, may bond to spectators, and not if one of its ligands is their like. Any other bond to one counts as another species, and so as another step. Whether such a layer would form, or last at a process's temperature, isn't tested here. Each reactant and product is at its lowest found, in a cell of its own with the whole layer. But RhCl(CO)2* was sought by landing the free molecule, so a lower form may lie behind a barrier. A path may pass through such a form, and the values still count from the given one.", "the_layer_alone_in_rev-vdW-DF2": {"copies_by_their_bonds": {"I to 2 Rh and 1 Si": 8, "I to 1 Si": 4}}, "search": "The learned potential PET-MAD began 18 scans and 40 guesses with the bonds half made, tried tops in 64 further arrangements of the spectators, and refined the lowest. DFT tried 3 of its lowest paths, and a lower one may exist. Moves between sites, of the spectators too, are taken to be faster than the step.", "known_errors": ["Against 15 barriers of small molecules on Ru, Rh, Ir and NiAl, derived from measurements (three are those of functionals that match molecular beams, one of them RPBE), the mean absolute error was 0.41 eV (46% of the mean size) in rev-vdW-DF2, 0.50 (55%) in r²SCAN+rVV10, 0.35 (39%) in optB88-vdW and 0.16 (18%) in RPBE. On average rev-vdW-DF2 put the 7 from the gas 0.56 eV (77%) too low, the 5 splittings on the surface 0.29 eV (31%) too low and the 3 recombinations 0.28 eV (22%) too high. In rev-vdW-DF2, 29 differences between them of over 0.2 eV (0.87 on average) were 58% off, and 86% had the right sign. So rev-vdW-DF2 missed our pass mark (0.2 eV and 25%, with differences under 50% off and 85% right in sign). RPBE met it. Trends between faces are barely tested. No measured case had a halogen, a precursor or a large ligand, or was on Mo or a silicide.", "In all 26 whole reactions that were checked against tabulated enthalpies (of metal halides, carbonyls and RuO₄), all four methods put the way from the gaseous precursor to the film too far uphill, by a mean 1.6 to 1.9 eV a molecule (47% to 57% of the mean size). Their spread doesn't show this error, and how it's shared among the steps is unknown.", "That check is of clean faces. Among spectators only two values were checked, water's binding among O on Ru and CO's barrier to burning among O on Rh (with 0.44 of a layer, against the measured 0.5), and the mean absolute error was 0.18 eV (20% of the mean size) in rev-vdW-DF2, 0.33 (37%) in r²SCAN+rVV10, 0.18 (21%) in optB88-vdW and 0.27 (30%) in RPBE. These are too few for a pass.", "A lower arrangement may exist. A fragment that is no step's reactant has seldom had such a start.", "Of 161 random states and tops on covered faces, a search twice as long from another seed found one lower by over 0.1 eV for 29 (18%), by 1.12 eV at most, and only a higher one for 25. It found one for 1 of the 2 that had none.", "In 14 random cases with no spin in the narrower cells, VASP's r²SCAN+rVV10 gave the saddles' heights over their two ends within 0.008 eV of this program's on average (1.0% of their mean size), and 0.04 eV at worst."], "outcome": "The top is a saddle that was converged on DFT's forces, with a negative curvature along its mode. DFT relaxations from its two sides gave the structures before and after it. Those could stop at 0.05 eV/Å, so either may be a shelf and no true minimum.", "top_above_the_reactants_eV": {"covered": {"rev-vdW-DF2": 1.08, "r²SCAN+rVV10": 1.44, "optB88-vdW": 1.37, "RPBE": 2.45, "range": "1.37 eV, 86% of their mean size (0.36 eV without RPBE)"}, "clean": {"rev-vdW-DF2": 0.51, "r²SCAN+rVV10": 0.55, "optB88-vdW": 0.41, "RPBE": 0.13}}, "top_above_the_free_molecule_eV": {"covered": {"rev-vdW-DF2": -0.23, "r²SCAN+rVV10": 0.02, "optB88-vdW": -0.07, "RPBE": 2.13, "range": "2.36 eV, 385% of their mean size (0.25 eV without RPBE)", "signs": "differ, but only by RPBE's"}, "clean": {"rev-vdW-DF2": -3.01, "r²SCAN+rVV10": -3.28, "optB88-vdW": -3.05, "RPBE": -1.87}}, "rise_of_the_top_from_the_clean_face_eV": {"rev-vdW-DF2": 2.79, "r²SCAN+rVV10": 3.29, "optB88-vdW": 2.98, "RPBE": 4.0, "range": "1.21 eV, 37% of their mean size (0.50 eV without RPBE)", "signs": "agree"}, "entrance": "PET-MAD pressed the molecule through the layer onto the slab and lifted it off in several ways, and DFT relaxed only the highest point of the lowest one or two, with the height of its centre held and springs that keep its bonds from stretching far, which can raise it. A point whose layer then moved by over 0.8 Å is passed over, so the easiest way in may be lower. It lay 6.3 Å from the slab, and at -0.14 eV against the free molecule in rev-vdW-DF2. So no clear barrier over the gas was seen, but the potential may hide one further in.", "rates": {"about": "By transition-state theory, at kT/h over the highest in free energy of the top and the two sides, with no tunnelling, diffusion or count of equivalent paths. Where two fragments meet, a constant is per site, and is to be multiplied by both coverages. The adsorbate's atoms vibrate harmonically on a rigid slab, with imaginary modes and those under 50 cm⁻¹ raised to that, which understates the entropy of what is loosely bound. They leave out the layer's own vibrations and the entropy of its arrangements. The products apart have no energy here, so no rise to them is counted.", "°C": [200, 300, 400], "forward": {"rev-vdW-DF2_zero_point_change_to_the_top_eV": -0.01, "rev-vdW-DF2_prefactor_over_the_top_at_300_°C_per_s": "7.0e+10", "log10_rate_constant_per_s": {"rev-vdW-DF2": [-0.5, 1.4, 2.8], "r²SCAN+rVV10": [-4.3, -1.7, 0.2], "optB88-vdW": [-3.6, -1.1, 0.7], "RPBE": [-15.1, -10.6, -7.4], "range": [14.6, 12.0, 10.2], "range_without_RPBE": [3.8, 3.1, 2.6]}}, "from_the_gas": {"about": "Of an ideal gas that is trapped at every collision, and then either leaves or takes this step, on 15 sites a nm². It assumes a free way to where the path begins, which may be a ready hole in the layer, so the real chance may be orders of magnitude lower.", "collisions_per_site_and_s_at_10_Pa": [5800.0, 5300.0, 4900.0], "log10_chance_per_collision_if_the_way_in_is_free": {"rev-vdW-DF2": [-4.8, -5.0, -5.1], "r²SCAN+rVV10": [-7.3, -7.1, -7.0], "optB88-vdW": [-6.4, -6.3, -6.3], "RPBE": [-29.8, -25.7, -22.8], "range": [25.0, 20.7, 17.7], "range_without_RPBE": [2.5, 2.1, 1.9]}}}, "in_rev-vdW-DF2": {"apart": {"RhCl(CO)2*": "it lies clear of the slab; Rh to a spectator's I (×2)"}, "along_the_path": {"before": {"eV_against_the_top_on_the_structures_mesh": -0.08, "parting_Rh1–C4_Å": 2.16, "bonded": "Rh to 2 Rh and 2 Si; C to 1 Rh; Cl to 1 Si; Rh to a spectator's I"}, "top": {"eV_against_the_top_on_the_structures_mesh": 0.0, "parting_Rh1–C4_Å": 3.11, "bonded": "Rh to 2 Rh and 2 Si; C to 1 Rh; Cl to 1 Si; Rh to a spectator's I"}, "after": {"eV_against_the_top_on_the_structures_mesh": -0.16, "parting_Rh1–C4_Å": 3.48, "bonded": "Rh to 2 Rh and 2 Si; C to 2 Rh; Cl to 1 Si; Rh to a spectator's I"}}, "at_the_top": {"bonds_to_the_slab_Å": {"Rh1–Si(s)": [2.2, 2.7], "Rh1–Rh(s)": [2.78, 2.82], "C4–Rh(s)": [1.92], "Cl6–Si(s)": [2.23]}, "own_bonds_Å": {"Rh1–C2": 1.88, "C2–O3": 1.15, "C4–O5": 1.16, "Rh1–Cl6": 2.51}, "bader_charge_e": -1.19, "bader_charges_e": {"Rh1": -0.18, "C2": 0.97, "O3": -1.11, "C4": 0.91, "O5": -1.12, "Cl6": -0.65}, "work_function_eV": {"the_layer_alone": 4.93, "with_it": 5.18}, "wavenumbers_cm-1": "19i 64 85 118 149 156 168 196 210 256 273 367 414 416 444 470 1936 1994", "to_the_nearest_spectators_Å": ["Rh1–I(l) 2.63", "O5–I(l) 3.15", "Cl6–I(l) 3.26"], "structure_Å": "Rh1 0.00 0.00 1.44; C2 0.00 -1.10 2.96; O3 0.04 -1.73 3.93; C4 2.75 -1.38 0.97; O5 3.07 -1.46 2.08; Cl6 1.63 1.68 2.32; Rh(s) -0.26 1.01 -1.14; Rh(s) 1.77 -0.84 -0.60; Si(s) 1.82 1.50 0.11; Si(s) -0.67 -1.30 -0.21; I(l) -2.12 1.46 1.96; I(l) 4.32 -4.30 2.60; I(l) 4.71 1.37 1.32"}}, "notes": ["RhCl(CO)2* is bound differently on the clean face (Rh to 4 Rh and 2 Si; C to 1 Rh (×2); Cl to 1 Si), so the two faces' values are of unlike states."], "doubts": ["Some of these results are doubtful; see the notes after them."], "notes_on_the_results": {"doubts": ["On PET-MAD 30 of 112 starts of RhCl(CO)2* on the clean face broke up, so it may split as it lands. Its state is only the lowest that stayed whole."]}, "run_times": ["a search for a fragment's layers with the learned potential PET-MAD (116 atoms): 2,621 s on 16 vCPUs (AMD EPYC).", "anneals by molecular dynamics, and relaxations with a learned potential, and not DFT (108 atoms): 114 s on one shared H100.", "relaxations with a learned potential, and not DFT (108 atoms): 2 s on one shared H100.", "rev-vdW-DF2 relaxation of a slab in our DFT code, 3 runs (108 atoms): 125 to 222 s each on 16 vCPUs (AMD EPYC).", "rev-vdW-DF2 single point on a slab in our DFT code, with a search for lower electronic states, 4 runs (108 to 114 atoms): 37 to 1,385 s each on 16 vCPUs (AMD EPYC, Intel Xeon).", "a search for a fragment's poses with the learned potential PET-MAD (102 atoms): 1,365 s on 16 vCPUs (AMD EPYC).", "a search for a step's saddles with the learned potential PET-MAD, 2 runs (102 to 114 atoms): 1,300 to 2,303 s each on 16 vCPUs (AMD EPYC).", "a search for a fragment's poses among spectators with the learned potential PET-MAD (114 atoms): 1,008 s on 16 vCPUs (Intel Xeon).", "rev-vdW-DF2 search for a saddle and its ends in our DFT code, with the learned potential PET-MAD choosing the steps (114 atoms): 1,172 s on 16 vCPUs (AMD EPYC).", "r²SCAN+rVV10 single point on a slab in our DFT code, with a search for lower electronic states, 2 runs (108 to 114 atoms): 167 to 306 s each on 16 vCPUs (AMD EPYC, Intel Xeon).", "optB88-vdW single point on a slab in our DFT code, with a search for lower electronic states, 2 runs (108 to 114 atoms): 57 to 105 s each on 16 vCPUs (AMD EPYC, Intel Xeon).", "RPBE single point on a slab in our DFT code, with a search for lower electronic states, 2 runs (108 to 114 atoms): 57 to 82 s each on 16 vCPUs (Intel Xeon).", "rev-vdW-DF2 force constants of an adsorbate by finite differences in our DFT code (114 atoms): 2,938 s on 16 vCPUs (Intel Xeon)."]}